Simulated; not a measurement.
{"molecule": "LaHEt2", "what": "How diethylhydridolanthanum ionises, takes up an electron and breaks into ions, in the gas", "formula": "C4H11La", "ligands": {"Et": "ethyl"}, "about": "Each species is calculated as one molecule in vacuum, in its lowest form found. Molecules are chosen to fill series, and some have never been made.", "note": "LaHEt2 has 2 further La–C contacts at a bonding distance (2.90 Å) and 2 further La–H contacts at a bonding distance (2.46 Å).", "series": ["The ions of MHEt2, in the gas", "The ions of LaEt2X, in the gas", "The ions of LaHX2, in the gas", "The ions of LaH₃₋ₙEtₙ, in the gas", "Ions by the loss of H from MHEt2, in the gas", "Ions by the loss of X from LaEt2X, in the gas", "Ions by the loss of H from LaHX2, in the gas", "Ions by the loss of Et from MHEt2, in the gas", "Ions by the loss of Et from LaEt2X, in the gas", "Ions by the loss of X from LaHX2, in the gas"], "method": {"program": "PySCF 2.15.1, with density fitting. Our own code converges most of its orbitals, by direct minimisation, moves the atoms, and does some of its sums in a faster order.", "structures": "Relaxed in ωB97X-D3(BJ) and def2-TZVP (def2-SVP on C and H past 12 atoms), with core potentials beyond Kr, and with diffuse s and p functions for an anion. Differences of its forces gave the harmonic vibrations. Hirshfeld's charges and spins rest on spherical, spin-restricted Hartree–Fock atoms in their ground configurations, with fractional fillings.", "search": "A neutral's shapes, conformers and spins were searched with the learned potential OrbMol-v2, and then with DFT. Each ion was relaxed in its likely spins, first in def2-SVP, from the neutral's structure, from forms that the potential proposed and, with up to 8 atoms, from stretched and bent ones. It's the lowest form that any start reached, even if its bonds changed. Other isomers weren't searched for, and may lie lower.", "energies": "Differences of single points on those structures, with all electrons and scalar relativity (X2C), in x2c-TZVPPall with diffuse s, p and d functions (on H, x2c-TZVPall with a diffuse s). Each electronic state is the lowest found in ωB97X-D3(BJ), and the other methods start from it. Open shells are unrestricted, and so is a singlet where that was found to lower it. The main method is ωB97M-V, whose VV10 term is added after convergence, and B2GP-PLYP is a double hybrid. Each species has the spin that is lowest in ωB97M-V, unless all three other functionals put another lower. PBE0, and r²SCAN more so, tend to spread a hole or an extra electron too widely, which makes such ions too stable. An anion counts only if it holds its electron, in ωB97M-V and at its own structure, since the energy of one that doesn't depends on the basis.", "CCSD(T)": "On BHandHLYP's determinant of the same state, in x2c-QZVPPall with diffuse s to f functions (on H, x2c-TZVPPall with diffuse s and p). The empty orbitals are cut to the natural ones with fillings over about 10⁻⁴, and MP2 adds the rest. The valence is correlated, with the outer core of groups 1 to 12 and the filled d shell of groups 13 and 14. It isn't extrapolated to a complete basis.", "shared_terms": "Every method's value includes the same spin–orbit shift, from two-component X2C with Boettger's screening, in a split-valence basis, with 30% exact and 70% non-collinear Slater exchange, whose spin part is scaled where a transition metal's spin would otherwise change. In tests that scaling itself lowered a state by up to 0.14 eV (2% of an ionisation energy), and which states had it isn't recorded. The shift can also miss much of a degenerate level's lowering, which matters most in small radicals of heavy metals. Adiabatic values and thresholds are for 0 K, with the same unscaled zero-point energies. Vertical ones have none. An affinity is positive where the anion lies below the neutral.", "neutrals_whose_search_was_refined_in_PBE0-D3(BJ)_in_dft": ["LaHEt2", "LaEt2", "C2H5"]}, "checks_against_measurements": ["On 24 measured vertical ionisation energies of transition metals' compounds (d⁰ and d¹⁰ halides and oxides, metallocenes and two carbonyls), ωB97M-V is off by a mean of 0.22 eV (2.3%), which passes the limit of 5% that was set beforehand, as do its trends. It had no case like this one, so this counts as unchecked.", "On 23 measured adiabatic ionisation energies of transition metals' compounds (small oxides, carbonyls, Cp compounds and three monofluorides), ωB97M-V is off by a mean of 0.22 eV (2.9%), which passes the limit of 5% that was set beforehand, as do its trends. It had no case like this one, so this counts as unchecked.", "On 36 measured adiabatic electron affinities of transition metals' compounds (mostly oxides and carbonyls, with only two halides), ωB97M-V is off by a mean of 0.20 eV (9.8%), which passes the limit of 12% that was set beforehand, as do its trends. It had no case like this one, so this counts as unchecked.", "On 14 measured vertical detachment energies (two thirds of them of metal halides' closed-shell anions), ωB97M-V is off by a mean of 0.13 eV (2.7%), but that is too few to judge. It gave no value for 1 more. Its mean signed error is -2.0%, and its largest is 0.22 eV. Its differences between related molecules are 17% off, and 5 of the 5 that are clearly not zero have the right sign. The other methods' mean errors are PBE0-D3(BJ) 11.1% on 14, r²SCAN-D4 15.0% on 14, B2GP-PLYP-D3(BJ) 5.4% on 14, CCSD(T) 1.2% on 14.", "On 16 measured thresholds of dissociative ionisation (of halomethanes, three hydrides and three carbonyls), ωB97M-V is off by a mean of 0.25 eV (2.1%), which passes the limit of 3% that was set beforehand, as do its trends. It had no case like this one, so this counts as unchecked.", "Vertical affinities and the other thresholds have no check of their own."], "check_of_the_search": "120 of these molecules, of up to 25 atoms, were drawn at random and calculated again from other starts, with twice the search. Of 63 main-group ones, 59 kept their ionisation energies and adiabatic affinity within 0.05 eV (about 0.5% of an ionisation energy), and in 1 a value changed by over 0.2 eV or only one search found the ion. Of 57 with a transition metal, 54 kept their ionisation energies and adiabatic affinity within 0.05 eV (about 0.5% of an ionisation energy), and in none a value changed by over 0.2 eV or only one search found the ion.", "check_in_a_second_code": "Psi4 1.11 repeated ωB97M-V's single points for 56 small molecules drawn at random, from its own first guess and with no search for the electronic state. Of 99 adiabatic ionisation energies and affinities, 88 agree within 0.02 eV (about 0.2% of an ionisation energy, or 1% of an affinity), and 9 differ by over 0.1 eV. In 8 of those Psi4's total energies are the higher, as they would be if it stopped in a higher state. The median difference is 0.3 meV. ", "doubts": ["Some of these results are doubtful; see the notes after them."], "ionisation": {"vertical_ionisation_energy": {"eV": {"ωB97M-V": 7.88, "PBE0-D3(BJ)": 7.56, "r²SCAN-D4": 7.36, "B2GP-PLYP-D3(BJ)": 7.78, "CCSD(T)": 7.85}, "agreement": "They agree on its sign, and span 0.52 eV (7% of ωB97M-V's).", "of_which_eV": {"spin–orbit": -0.01}}, "adiabatic_ionisation_energy": {"eV": {"ωB97M-V": 6.92, "PBE0-D3(BJ)": 6.84, "r²SCAN-D4": 6.73, "B2GP-PLYP-D3(BJ)": 6.84, "CCSD(T)": 6.91}, "agreement": "They agree on its sign, and span 0.19 eV (3% of ωB97M-V's).", "of_which_eV": {"zero-point": 0.01, "spin–orbit": -0.01}}, "the_ion's_relaxation_from_the_neutral's_structure_in_ωB97M-V_eV": -0.97, "the_orbital_that_is_emptied_in_ωB97M-V": {"percent_on": {"C 2p": 64, "La 5d": 18, "H 1s": 9}, "rms_radius_Å": 1.6, "without_that_electron_it_is_a": "doublet"}}, "attachment": {"vertical_electron_affinity": {"eV": {"ωB97M-V": 0.06, "PBE0-D3(BJ)": 0.24, "r²SCAN-D4": 0.25, "B2GP-PLYP-D3(BJ)": 0.12, "CCSD(T)": 0.18}, "agreement": "They agree on its sign, and span 0.19 eV (317% of ωB97M-V's).", "of_which_eV": {"spin–orbit": 0.0}}, "adiabatic_electron_affinity": {"eV": {"ωB97M-V": 0.31, "PBE0-D3(BJ)": 0.43, "r²SCAN-D4": 0.46, "B2GP-PLYP-D3(BJ)": 0.41, "CCSD(T)": 0.49}, "agreement": "They agree on its sign, and span 0.18 eV (58% of ωB97M-V's).", "of_which_eV": {"zero-point": 0.03, "spin–orbit": 0.02}}, "anion's_vertical_detachment_energy": {"eV": {"ωB97M-V": 0.51, "PBE0-D3(BJ)": 0.65, "r²SCAN-D4": 0.65, "B2GP-PLYP-D3(BJ)": 0.58, "CCSD(T)": 0.65}, "agreement": "They agree on its sign, and span 0.14 eV (27% of ωB97M-V's).", "of_which_eV": {"spin–orbit": 0.0}}, "the_ion's_relaxation_from_the_neutral's_structure_in_ωB97M-V_eV": -0.21, "the_extra_electron's_orbital_in_the_relaxed_anion_in_ωB97M-V": {"percent_on": {"La 6s": 34, "La 5d": 30, "beyond the free atoms' filled and partly filled shells": 30}, "rms_radius_Å": 3.0, "without_that_electron_it_is_a": "singlet"}}, "breaking": {"a_threshold_is": "The least energy that an electron has to bring, for two parts at rest in their lowest forms. An ion can appear later than that, since no barrier or rate of breaking is calculated, and attachment happens only at the molecule's resonances, which aren't calculated either. A negative threshold means that the step gives out energy. To break a bond into neutrals or an ion pair, an electron usually has to excite the molecule first, which can take several eV more than the energy given. Only the breaks that are listed were calculated, and another, such as one within a ligand or the loss of H2 or HX, may need less.", "breaks": [{"parts": [{"species": "LaEt2", "name": "diethyllanthanum", "spins": {"LaEt2": "doublet", "LaEt2⁺": "singlet", "LaEt2⁻": "singlet"}, "in_ωB97M-V_eV": {"adiabatic ionisation energy": 4.55, "adiabatic electron affinity, to LaEt2⁻ (rearranged)": 0.6}, "notes": ["LaEt2 has 2 further La–C contacts at a bonding distance (2.89 Å) and 2 further La–H contacts at a bonding distance (2.51 Å).", "LaEt2⁻ has 1 stretched or broken La–H bond (3.63 Å)."]}, {"species": "H", "name": "hydrogen atom", "spins": {"H": "doublet", "H⁺": "singlet", "H⁻": "singlet"}, "in_ωB97M-V_eV": {"adiabatic ionisation energy": 13.45, "adiabatic electron affinity": 0.76}}], "thresholds": [{"bond dissociation energy at 0 K": "LaHEt2 → LaEt2 + H", "eV": {"ωB97M-V": 3.11, "PBE0-D3(BJ)": 2.88, "r²SCAN-D4": 2.9, "B2GP-PLYP-D3(BJ)": 2.9, "CCSD(T)": 2.97}, "agreement": "They agree on its sign, and span 0.23 eV (7% of ωB97M-V's).", "of_which_eV": {"zero-point": -0.12, "spin–orbit": 0.0}}, {"dissociative ionisation": "e⁻ + LaHEt2 → LaEt2⁺ + H + 2 e⁻", "eV": {"ωB97M-V": 7.66, "PBE0-D3(BJ)": 7.5, "r²SCAN-D4": 7.54, "B2GP-PLYP-D3(BJ)": 7.54, "CCSD(T)": 7.63}, "agreement": "They agree on its sign, and span 0.16 eV (2% of ωB97M-V's).", "of_which_eV": {"zero-point": -0.09, "spin–orbit": -0.01}, "dissociation_energy_of_LaHEt2⁺_into_these_in_ωB97M-V_eV": 0.74}, {"dissociative ionisation": "e⁻ + LaHEt2 → LaEt2 + H⁺ + 2 e⁻", "eV": {"ωB97M-V": 16.57, "PBE0-D3(BJ)": 16.51, "r²SCAN-D4": 16.51, "B2GP-PLYP-D3(BJ)": 16.47, "CCSD(T)": 16.57}, "agreement": "They agree on its sign, and span 0.10 eV (1% of ωB97M-V's).", "of_which_eV": {"zero-point": -0.12, "spin–orbit": 0.0}, "dissociation_energy_of_LaHEt2⁺_into_these_in_ωB97M-V_eV": 9.65}, {"dissociative attachment": "e⁻ + LaHEt2 → LaEt2⁻ (rearranged) + H", "eV": {"ωB97M-V": 2.52, "PBE0-D3(BJ)": 2.37, "r²SCAN-D4": 2.37, "B2GP-PLYP-D3(BJ)": 2.3, "CCSD(T)": 2.17}, "agreement": "They agree on its sign, and span 0.35 eV (14% of ωB97M-V's).", "of_which_eV": {"zero-point": -0.16, "spin–orbit": -0.02}, "dissociation_energy_of_LaHEt2⁻_into_these_in_ωB97M-V_eV": 2.83}, {"dissociative attachment": "e⁻ + LaHEt2 → LaEt2 + H⁻", "eV": {"ωB97M-V": 2.35, "PBE0-D3(BJ)": 2.29, "r²SCAN-D4": 2.22, "B2GP-PLYP-D3(BJ)": 2.39, "CCSD(T)": 2.24}, "agreement": "They agree on its sign, and span 0.17 eV (7% of ωB97M-V's).", "of_which_eV": {"zero-point": -0.12, "spin–orbit": 0.0}, "dissociation_energy_of_LaHEt2⁻_into_these_in_ωB97M-V_eV": 2.66}, {"ion pair": "e⁻ + LaHEt2 → LaEt2⁺ + H⁻ + e⁻", "eV": {"ωB97M-V": 6.9, "PBE0-D3(BJ)": 6.92, "r²SCAN-D4": 6.86, "B2GP-PLYP-D3(BJ)": 7.03, "CCSD(T)": 6.91}, "agreement": "They agree on its sign, and span 0.17 eV (2% of ωB97M-V's).", "of_which_eV": {"zero-point": -0.09, "spin–orbit": -0.01}}]}, {"parts": [{"species": "LaHEt", "name": "ethylhydridolanthanum", "spins": {"LaHEt": "doublet", "LaHEt⁺": "singlet", "LaHEt⁻": "singlet"}, "in_ωB97M-V_eV": {"adiabatic ionisation energy": 5.0, "adiabatic electron affinity, to LaHEt⁻ (rearranged)": 0.66}, "notes": ["LaHEt has 1 further La–C contact at a bonding distance (2.86 Å) and 1 further La–H contact at a bonding distance (2.51 Å).", "LaHEt⁻ has 1 stretched or broken La–H bond (3.71 Å).", "In the search's def2-SVP, the lowest form with the neutral's bonds is a singlet 0.1 eV higher, which may not be a minimum."]}, {"species": "C2H5", "name": "ethyl radical", "spins": {"C2H5": "doublet", "C2H5⁺": "singlet", "C2H5⁻": "singlet"}, "in_ωB97M-V_eV": {"adiabatic ionisation energy": 7.99, "adiabatic electron affinity": -0.24}}], "thresholds": [{"bond dissociation energy at 0 K": "LaHEt2 → LaHEt + C2H5", "eV": {"ωB97M-V": 2.76, "PBE0-D3(BJ)": 2.59, "r²SCAN-D4": 2.46, "B2GP-PLYP-D3(BJ)": 2.66, "CCSD(T)": 2.68}, "agreement": "They agree on its sign, and span 0.30 eV (11% of ωB97M-V's).", "of_which_eV": {"zero-point": -0.08, "spin–orbit": 0.0}}, {"dissociative ionisation": "e⁻ + LaHEt2 → LaHEt⁺ + C2H5 + 2 e⁻", "eV": {"ωB97M-V": 7.76, "PBE0-D3(BJ)": 7.68, "r²SCAN-D4": 7.58, "B2GP-PLYP-D3(BJ)": 7.75, "CCSD(T)": 7.76}, "agreement": "They agree on its sign, and span 0.18 eV (2% of ωB97M-V's).", "of_which_eV": {"zero-point": -0.06, "spin–orbit": -0.01}, "dissociation_energy_of_LaHEt2⁺_into_these_in_ωB97M-V_eV": 0.84}, {"dissociative ionisation": "e⁻ + LaHEt2 → LaHEt + C2H5⁺ + 2 e⁻", "eV": {"ωB97M-V": 10.75, "PBE0-D3(BJ)": 10.76, "r²SCAN-D4": 10.75, "B2GP-PLYP-D3(BJ)": 10.75, "CCSD(T)": 10.77}, "agreement": "They agree on its sign, and span 0.02 eV (0% of ωB97M-V's).", "of_which_eV": {"zero-point": -0.04, "spin–orbit": 0.0}, "dissociation_energy_of_LaHEt2⁺_into_these_in_ωB97M-V_eV": 3.83}, {"dissociative attachment": "e⁻ + LaHEt2 → LaHEt⁻ (rearranged) + C2H5", "eV": {"ωB97M-V": 2.1, "PBE0-D3(BJ)": 1.99, "r²SCAN-D4": 1.98, "B2GP-PLYP-D3(BJ)": 1.97, "CCSD(T)": 1.85}, "agreement": "They agree on its sign, and span 0.25 eV (12% of ωB97M-V's).", "of_which_eV": {"zero-point": -0.11, "spin–orbit": -0.01}, "dissociation_energy_of_LaHEt2⁻_into_these_in_ωB97M-V_eV": 2.41}, {"dissociative attachment": "e⁻ + LaHEt2 → LaHEt + C2H5⁻", "eV": {"ωB97M-V": 3.0, "PBE0-D3(BJ)": 2.98, "r²SCAN-D4": 2.9, "B2GP-PLYP-D3(BJ)": 3.0, "CCSD(T)": 2.9}, "agreement": "They agree on its sign, and span 0.10 eV (3% of ωB97M-V's).", "of_which_eV": {"zero-point": -0.12, "spin–orbit": 0.0}, "dissociation_energy_of_LaHEt2⁻_into_these_in_ωB97M-V_eV": 3.32}, {"ion pair": "e⁻ + LaHEt2 → LaHEt⁺ + C2H5⁻ + e⁻", "eV": {"ωB97M-V": 8.0, "PBE0-D3(BJ)": 8.07, "r²SCAN-D4": 8.02, "B2GP-PLYP-D3(BJ)": 8.08, "CCSD(T)": 7.98}, "agreement": "They agree on its sign, and span 0.10 eV (1% of ωB97M-V's).", "of_which_eV": {"zero-point": -0.1, "spin–orbit": -0.01}}]}], "notes": ["In ωB97M-V the lowest dissociative ionisation here is e⁻ + LaHEt2 → LaEt2⁺ + H + 2 e⁻, at 7.66 eV. It's the lowest in the other methods too.", "In ωB97M-V the lowest dissociative attachment here is e⁻ + LaHEt2 → LaHEt⁻ (rearranged) + C2H5, at 2.10 eV. It's the lowest in the other methods too.", "Of the thresholds given, the lowest whose ion keeps its own bonds is e⁻ + LaHEt2 → LaEt2 + H⁻, at 2.35 eV."]}, "structures": [{"species": "LaHEt2", "spin": "singlet", "in_ωB97X-D3(BJ)": {"parts": [{"part": "La", "count": 1, "Hirshfeld_charge_e": 0.75}, {"part": "H", "count": 1, "distances_Å": {"La–H": 2.181}, "Hirshfeld_charge_e": -0.3}, {"part": "Et", "count": 2, "distances_Å": {"La–C": 2.469}, "Hirshfeld_charge_e": -0.22}], "angles_degrees": {"C–La–C": [113], "C–La–H": [119]}, "zero_point_energy_eV": 3.511, "atoms_Å": "La 0.000 0.000 0.000; H -1.996 0.400 -0.783; C 0.495 -1.313 2.535; C 0.384 -2.101 1.237; H 0.523 -0.179 2.397; H -0.358 -1.462 3.216; H 1.417 -1.491 3.112; H -0.437 -2.835 1.269; H 1.321 -2.629 0.993; C 2.233 1.822 -0.294; C 1.954 0.732 -1.319; H 2.028 2.839 -0.665; H 1.594 1.756 0.651; H 3.253 1.820 0.124; H 2.780 0.003 -1.383; H 1.770 1.146 -2.323"}}, {"species": "LaHEt2⁺", "spin": "doublet", "⟨S²⟩_in_ωB97M-V": 0.75, "starts_relaxed": {"by the learned potential": 26, "by DFT": 3}, "in_ωB97X-D3(BJ)": {"parts": [{"part": "La", "count": 1, "Hirshfeld_charge_e": 0.95, "Hirshfeld_spin": 0.12}, {"part": "H", "count": 1, "distances_Å": {"La–H": 2.071}, "Hirshfeld_charge_e": -0.24, "Hirshfeld_spin": 0.0}, {"part": "Et", "count": 1, "distances_Å": {"La–C": 2.375}, "Hirshfeld_charge_e": -0.05, "Hirshfeld_spin": 0.01}, {"part": "Et", "count": 1, "distances_Å": {"La–C": 2.843}, "Hirshfeld_charge_e": 0.34, "Hirshfeld_spin": 0.87}], "angles_degrees": {"C–La–C": [101], "C–La–H": [106, 109]}, "zero_point_energy_eV": 3.523, "atoms_Å": "La 0.000 0.000 0.000; H 0.863 -1.336 1.327; C -2.132 0.910 1.383; C -0.865 1.770 1.327; H -2.999 1.375 1.877; H -1.969 -0.049 1.924; H -2.523 0.647 0.365; H -0.430 1.895 2.332; H -1.061 2.762 0.890; C 2.564 1.239 -0.030; C 2.054 1.348 -1.430; H 3.548 1.740 0.054; H 2.750 0.198 0.300; H 1.925 1.767 0.707; H 2.435 0.672 -2.207; H 1.598 2.286 -1.772"}}, {"species": "LaHEt2⁻", "spin": "doublet", "⟨S²⟩_in_ωB97M-V": 0.75, "starts_relaxed": {"by the learned potential": 26, "by DFT": 3}, "in_ωB97X-D3(BJ)": {"parts": [{"part": "La", "count": 1, "Hirshfeld_charge_e": 0.13, "Hirshfeld_spin": 0.85}, {"part": "H", "count": 1, "distances_Å": {"La–H": 2.236}, "Hirshfeld_charge_e": -0.32, "Hirshfeld_spin": 0.01}, {"part": "Et", "count": 2, "distances_Å": {"La–C": 2.524}, "Hirshfeld_charge_e": -0.39, "Hirshfeld_spin": 0.07}], "angles_degrees": {"C–La–C": [105], "C–La–H": [107, 113]}, "zero_point_energy_eV": 3.483, "atoms_Å": "La 0.000 0.000 0.000; H -1.317 -0.393 -1.763; C 1.378 -1.290 2.321; C 0.381 -2.043 1.433; H 1.031 -0.256 2.567; H 1.591 -1.743 3.310; H 2.353 -1.166 1.812; H -0.510 -2.352 2.015; H 0.836 -2.955 1.005; C 2.487 1.660 0.174; C 2.284 0.587 -0.896; H 2.955 2.603 -0.168; H 1.528 2.016 0.651; H 3.090 1.289 1.020; H 3.132 -0.118 -0.944; H 2.160 1.036 -1.901"}}], "notes_on_the_results": {"doubts": ["In the reference determinant of CCSD(T), LaHEt⁻ is a mixture of spins (⟨S²⟩ is 0.40, against 0.00 for a pure singlet), which makes CCSD(T) less sure."]}, "run_times": ["ωB97X-D3(BJ) relaxations of a neutral species, with its vibrations, and its single points in four functionals and with spin–orbit coupling, and its ions at that structure, its Hartree–Fock orbitals and its dipole in small fields, in PySCF, 2 runs (15 to 16 atoms): 619 to 1,377 s each on 8 vCPUs (AMD EPYC, Intel Xeon).", "CCSD(T) in a quadruple-zeta basis, in PySCF, 12 runs (15 to 16 atoms): 361 to 3,621 s each on 16 vCPUs (AMD EPYC, Intel Xeon).", "search over the ions' shapes, conformers and spins, with the learned potential OrbMol-v2, 4 runs (7 to 16 atoms): 38 to 87 s each on 4 vCPUs (AMD EPYC).", "ωB97X-D3(BJ) relaxations of a cation, with its vibrations, and its single points in four functionals and with spin–orbit coupling, in PySCF, 2 runs (15 to 16 atoms): 313 to 709 s each on 8 vCPUs (AMD EPYC, Intel Xeon).", "ωB97X-D3(BJ) relaxations of an anion, with its vibrations, and its single points in four functionals and with spin–orbit coupling, in PySCF, 2 runs (15 to 16 atoms): 700 to 1,241 s each on 8 vCPUs (AMD EPYC, Intel Xeon).", "ωB97X-D3(BJ) relaxations of a neutral species, with its vibrations, and its single points in four functionals and with spin–orbit coupling, and its ions at that structure, its Hartree–Fock orbitals and its dipole in small fields, in PySCF, 3 runs (1 to 9 atoms): 6 to 1,429 s each on 4 vCPUs (AMD EPYC).", "CCSD(T) in a quadruple-zeta basis, in PySCF, 6 runs (1 to 7 atoms): 4 to 39 s each on 4 vCPUs (AMD EPYC).", "ωB97X-D3(BJ) relaxations of a cation, with its vibrations, and its single points in four functionals and with spin–orbit coupling, in PySCF, 3 runs (1 to 9 atoms): 4 to 352 s each on 4 vCPUs (AMD EPYC).", "ωB97X-D3(BJ) relaxations of an anion, with its vibrations, and its single points in four functionals and with spin–orbit coupling, in PySCF, 3 runs (1 to 9 atoms): 4 to 1,045 s each on 4 vCPUs (AMD EPYC, Intel Xeon).", "search over shapes, conformers and spins, with the learned potential OrbMol-v2 (9 atoms): 32 s on 4 vCPUs (AMD EPYC).", "CCSD(T) in a quadruple-zeta basis, in PySCF, 3 runs (9 atoms): 90 to 776 s each on 8 vCPUs (AMD EPYC, Intel Xeon)."]}